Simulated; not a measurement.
{"formula": "Rb2NaCrI6", "space_group": "C2/m", "property": "altermagnetism and spin splitting", "method": {"name": "r²SCAN+U+rVV10 (U = 1 eV on Cr)", "program": "dft", "known_error": "Its classing of a given order agreed with a second analysis for all 137 antiferromagnets in our tests, so it is as sure as the calculated order and structure."}, "notes": ["These values belong to the calculated collinear order, which may well not be the real one, and another order would have others.", "The values leave out spin–orbit coupling.", "The remaining notes are on the crystal's structure and ground state.", "In our tests on five chlorides and bromides, the gap in r²SCAN with a U was up to 1.5 eV too narrow.", "With spin–orbit coupling a gap in r²SCAN+U+rVV10 is usually too narrow, so it needn't be nearer the real one than the gap without.", "r²SCAN+U+rVV10 can choose the wrong magnetic order, or give one to a crystal that really has none."], "caution": "The crystal's structure or ground state is in some doubt; see the notes after the results.", "values": {"is_altermagnet": false, "largest_spin_moment_within_a_sphere_μB": 3.22}, "structure": {"cell": {"a": 13.445, "b": 8.017, "c": 7.459, "beta": 102.83}, "sites": [["Rb", "4i", 0.3319, 0, 0.2657], ["Na", "2a", 0, 0, 0], ["Cr", "2c", 0, 0, 0.5], ["I", "4i", 0.1733, 0, 0.7873], ["I", "8j", 0.0866, 0.2434, 0.3199]], "relaxed_in": "r²SCAN+U+rVV10 (U = 1 eV on Cr)", "starting_structure": "a calculated one, made by putting other elements into a structure from the Materials Project or the Crystallography Open Database and relaxing it with the learned potential PET-OMat"}, "ground_state": {"method": "r²SCAN+U+rVV10", "program": "dft", "energy_above_hull_meV_per_atom": 16, "magnetic_order": "antiferromagnetic"}, "notes_on_the_results": {"notes": ["In the calculated order, spins are parallel out to 7.46 Å, and opposed in all of the Cr–Cr pairs at 7.83 Å and in none at 8.02 Å. The real crystal's pattern can be another.", "It isn't an altermagnet, since a translation takes one spin's atoms to the other's, which makes the two spins' bands the same at every k-point. None of the orders that were searched is one.", "The remaining notes are on the crystal's structure and ground state.", "The crystal's relaxation began in space group P-3m1 with 10 atoms in the primitive cell, and didn't keep that symmetry.", "The ground state's band edges weren't searched for again with spin–orbit coupling, so its gap with that may be too wide."]}}